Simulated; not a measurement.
{"formula": "NiPt", "space_group": "I4/mmm", "property": "plasma frequency and Fermi velocity", "method": {"name": "r²SCAN", "program": "The DFT code and BoltzTraP2 26.3.1", "known_error": "In our tests on 28 metals, its plasma frequencies missed the measured ones by 13% in the median and were mostly too high, most of all in the magnets Fe and FeSn, at 1.7 and 2.6 times the measured."}, "notes": ["BoltzTraP2 interpolated the bands from 3159 irreducible k-points. The sums over the Fermi surface are at 300 K, without spin–orbit coupling. The plasma frequency is Drude's, unscreened. All electrons are taken to have one mean free path λ, which isn't calculated. Correlations that make electrons heavier are left out.", "These are the figures of the magnetic order that is given, and can change much with that order.", "The remaining notes are on the crystal's structure and ground state.", "r²SCAN can give a metal moments that are too large, or that the real one lacks, and can choose the wrong order."], "caution": "The crystal's structure or ground state is in some doubt; see the notes after the results.", "values": {"plasma_frequency_eV": 5.48, "rms_fermi_velocity_1e5_m_per_s": 4.27, "resistivity_times_mean_free_path_1e-16_ohm_m2": 8.01, "lowest_plasma_frequency_eV": 4.79, "highest_plasma_frequency_eV": 5.79, "resistivity_times_mean_free_path_along_best_axis_1e-16_ohm_m2": 7.42, "resistivity_times_mean_free_path_along_worst_axis_1e-16_ohm_m2": 9.56, "spin_polarisation_of_current_percent": -2}, "structure": {"cell": {"a": 3.774, "c": 14.761}, "sites": [["Ni", "4d", 0, 0.5, 0.25], ["Ni", "4e", 0, 0, 0.1337], ["Pt", "4c", 0, 0.5, 0], ["Pt", "4e", 0, 0, 0.3639]], "relaxed_in": "r²SCAN", "starting_structure": "a calculated one from the Alexandria database"}, "ground_state": {"method": "r²SCAN", "program": "dft", "energy_above_hull_meV_per_atom": 51, "magnetic_order": "ferromagnetic"}, "notes_on_the_results": {"notes": ["The plasma frequency is 5.79 eV in the ab plane and 4.79 along c, with a root mean square of 5.48.", "The resistivity times λ is 7.42 × 10⁻¹⁶ Ω m² in the ab plane and 9.56 along c, with a harmonic mean of 8.01.", "The mean plasma frequency is 3.83 eV for the majority spin and 3.91 eV for the minority spin, which add in squares. In these sums the two spins have 0.17 and 0.66 states per eV and atom, with root-mean-square velocities of 6.62 and 3.41 × 10⁵ m/s. With one relaxation time, the current's spin polarisation is 2%, in favour of the minority spin.", "The remaining notes are on the crystal's structure and ground state.", "The crystal lies 51 meV per atom above another structure of this formula, one from the Materials Project in space group P4/mmm."]}, "run_times": {"this_property": ["r²SCAN single point with band energies, 18 runs (8 atoms, 972 k-points, spin-polarised): from 11 s (bands at 87 k-points) to 34 s (bands at 451 k-points) on 16 vCPUs (AMD EPYC), summing to 7.0 min.", "BoltzTraP2, band interpolation and Boltzmann transport, 5 runs (8 atoms, 19 bands): from 17 s (87 irreducible k-points) to 1.8 min (3,159 irreducible k-points) on 4 vCPUs (AMD EPYC), summing to 3.3 min.", "Together these used 2.1 vCPU-hours."]}}